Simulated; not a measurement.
{"material": "amorphous Al₀.₆Nb₀.₄O₁.₉ on 4H-SiC", "family": "amorphous insulators on GaN and silicon carbide", "design": {"channel": "4H-SiC", "host": "Al", "guest": "Nb", "share": 0.4, "nitrogen": 0}, "what": "one cell of amorphous Al₀.₆Nb₀.₄O₁.₉", "formula": "Al23Nb15O72", "method": "Quenched from the melt with the learned potential PET-MAD, which also gave the vibrations, and relaxed with its cell in r²SCAN (our DFT code). The gap with vibrations is from one snapshot, so its difference from the gap at rest is noisy. A gap is at Γ. It passes over one filled level for every 20 anions, and up to as many empty ones that are spread over fewer than ten atoms. The number of empty levels that are passed over is 2 in r²SCAN, 2 in HSE06, and in dielectric-dependent PBE0 2 at rest and 4 in the snapshot. So those four gaps may not all end on the same level. With 2 empty levels passed over in each, and the same filled ones, the gaps would be 3.91, 5.04, 6.43 and 5.59 eV. Our DFT code is version 0.2.0, and VASP is version 6.6.1, in our patched build r10. PET-MAD gives forces in two ways, as the gradient of its energy and by a quicker direct prediction, which needn't agree with it. This cell was quenched with the gradient, and the glasses in the method's own check against measurements with the direct forces. The optical permittivity is from r²SCAN in VASP.", "check_against_measurements": {"summary": "Barriers for holes were compared with 18 photoemission values from three groups, mostly of simple oxides on GaN. A change of insulator within one group's values was 0.63 eV off, against 1.03 eV for predicting no change, but among the metal oxides alone it was hardly better than predicting no change. Barriers for electrons failed the same check (1.6 eV off, no better than no change), and oxynitrides, the interface's own dipole and the other properties are unchecked.", "properties": {"barrier for holes": {"bar": "missed, with an error in a change of 0.63 eV, where 0.5 was allowed and predicting no change gives 1.03", "least_change_taken_as_resolved": "0.65 eV"}}, "failed": {"barrier for electrons": "an error in a change of 1.63 eV, against a bar of 0.50 and 1.60 for predicting no change"}}, "known_limit": "Against 12 measured cases on GaN and SiC, ten of this method's conduction edges were within about 0.8 eV, as often high as low. MgO's was about 3 eV too low, and that of an oxide of Al and Ti 1.5 eV too high. So a change in the barrier for electrons between insulators was no better than predicting none.", "caveats": ["By our own rule, a cell is partly crystallised if its cations' strongest Bragg peak is over half a perfect crystal's. Glassy ones have 0.15 to 0.4 of it, and some lie between.", "The hybrid's gaps of these glasses can miss those of real films by about 2 eV either way. Silica's is 9.9 eV against a measured 8.9 (Afanas'ev and Stesmans, 2000), and MgO's barriers on GaN are 2.3 eV for holes and 0.1 for electrons, against a measured 1.2 and 2.8 (Supardan and colleagues, 2019)."], "quench_ps": 13.8, "partly_crystallised": false, "density_g_cm3": 3.32, "optical_permittivity_zz": 3.187, "gap_ev": {"r2scan": 3.905, "hse06": 5.041, "dielectric_dependent_pbe0": 6.432, "dielectric_dependent_pbe0_with_vibrations": 5.922}, "cations": {"Al": {"anions_around": 4.217, "median_bond_angstrom": 1.771}, "Nb": {"anions_around": 5.267, "median_bond_angstrom": 1.923}}, "largest_force_left_ev_angstrom": 0.021, "structure_from_learned_potential": {"lattice_angstrom": [[11.654, 0.0, 0.0], [0.0, 11.654, 0.0], [0.0, 0.0, 11.654]], "sites_fractional": [["Al", 0.8424, 0.8174, 0.0976], ["O", 0.729, 0.725, 0.0639], ["O", 0.8826, 0.7949, 0.2407], ["Al", 0.9873, 0.5018, 0.9755], ["O", 0.1149, 0.1982, 0.0641], ["O", 0.1055, 0.8862, 0.6219], ["O", 0.5079, 0.9424, 0.4735], ["Nb", 0.6841, 0.6885, 0.6469], ["O", 0.6885, 0.1984, 0.7457], ["O", 0.5978, 0.5795, 0.9512], ["O", 0.3253, 0.7992, 0.558], ["O", 0.1138, 0.1577, 0.4849], ["O", 0.647, 0.578, 0.5275], ["O", 0.3944, 0.456, 0.6308], ["Nb", 0.372, 0.4146, 0.4822], ["Al", 0.0594, 0.7584, 0.9233], ["O", 0.8278, 0.3589, 0.1862], ["O", 0.1002, 0.6096, 0.9431], ["Al", 0.9735, 0.1108, 0.464], ["Al", 0.1068, 0.1121, 0.9363], ["O", 0.2382, 0.0823, 0.6583], ["Al", 0.1024, 0.5704, 0.7799], ["Al", 0.02, 0.3119, 0.7781], ["O", 0.4325, 0.5523, 0.4202], ["Nb", 0.6693, 0.0067, 0.2215], ["O", 0.4872, 0.9692, 0.9121], ["O", 0.8862, 0.2434, 0.7693], ["O", 0.8807, 0.9062, 0.6933], ["O", 0.6192, 0.8359, 0.2331], ["Nb", 0.9983, 0.8422, 0.3362], ["Nb", 0.1537, 0.2899, 0.1859], ["O", 0.0993, 0.1885, 0.8064], ["O", 0.6275, 0.5839, 0.2622], ["O", 0.9437, 0.799, 0.9976], ["Al", 0.4706, 0.8646, 0.1795], ["Al", 0.5846, 0.4286, 0.9555], ["O", 0.2752, 0.3982, 0.1512], ["Nb", 0.5955, 0.5029, 0.3951], ["O", 0.0502, 0.5382, 0.6354], ["O", 0.3748, 0.819, 0.2953], ["O", 0.2171, 0.4269, 0.8935], ["Nb", 0.3639, 0.7283, 0.7105], ["Al", 0.894, 0.5169, 0.6057], ["O", 0.4107, 0.7505, 0.8716], ["O", 0.7378, 0.4132, 0.392], ["Al", 0.6495, 0.9539, 0.4998], ["Al", 0.2526, 0.1388, 0.4279], ["Nb", 0.5785, 0.0907, 0.8508], ["Nb", 0.3222, 0.9166, 0.9244], ["O", 0.4928, 0.7243, 0.1046], ["Al", 0.0884, 0.426, 0.5368], ["O", 0.3459, 0.2297, 0.5143], ["O", 0.5929, 0.3797, 0.0957], ["Nb", 0.3464, 0.4296, 0.7971], ["Al", 0.741, 0.6368, 0.9392], ["Al", 0.4689, 0.6575, 0.9736], ["O", 0.8544, 0.5548, 0.9782], ["Al", 0.3831, 0.8792, 0.4348], ["O", 0.9746, 0.9923, 0.3747], ["O", 0.718, 0.3695, 0.9169], ["O", 0.4891, 0.3891, 0.8487], ["O", 0.7494, 0.0203, 0.8538], ["O", 0.5155, 0.3598, 0.4136], ["O", 0.3076, 0.2888, 0.7447], ["O", 0.5144, 0.0116, 0.1889], ["O", 0.08, 0.3146, 0.6377], ["O", 0.5854, 0.1828, 0.97], ["O", 0.5081, 0.6813, 0.6756], ["O", 0.338, 0.8779, 0.0919], ["O", 0.7257, 0.0482, 0.5929], ["O", 0.9607, 0.1006, 0.6174], ["O", 0.3163, 0.8883, 0.7453], ["Nb", 0.9752, 0.7982, 0.6412], ["O", 0.076, 0.4392, 0.0802], ["O", 0.2481, 0.0529, 0.93], ["Nb", 0.2285, 0.5157, 0.0487], ["O", 0.9877, 0.763, 0.4723], ["O", 0.6897, 0.1658, 0.1966], ["O", 0.7199, 0.7, 0.8024], ["O", 0.2407, 0.6483, 0.137], ["O", 0.826, 0.1878, 0.0077], ["O", 0.2121, 0.4296, 0.4553], ["O", 0.7946, 0.4437, 0.6863], ["O", 0.7871, 0.9624, 0.0958], ["O", 0.2351, 0.1943, 0.2868], ["O", 0.135, 0.8269, 0.2581], ["O", 0.7169, 0.9946, 0.3705], ["O", 0.8727, 0.2064, 0.4071], ["Al", 0.2624, 0.7868, 0.1925], ["Al", 0.1065, 0.1602, 0.6473], ["O", 0.9472, 0.4438, 0.4744], ["O", 0.1884, 0.8288, 0.9309], ["O", 0.0333, 0.7156, 0.7749], ["O", 0.036, 0.3337, 0.2866], ["Al", 0.3579, 0.1763, 0.6595], ["O", 0.4748, 0.1203, 0.7306], ["Al", 0.8478, 0.0442, 0.9769], ["Al", 0.2476, 0.9364, 0.6099], ["Nb", 0.8765, 0.349, 0.3443], ["Al", 0.762, 0.3311, 0.7786], ["O", 0.2593, 0.6002, 0.7449], ["O", 0.6829, 0.8244, 0.5749], ["O", 0.8514, 0.6624, 0.6137], ["O", 0.2779, 0.9891, 0.4587], ["Al", 0.6273, 0.7001, 0.1715], ["O", 0.9863, 0.0269, 0.9338], ["O", 0.0088, 0.4486, 0.8339], ["Nb", 0.8172, 0.0881, 0.7113], ["Nb", 0.723, 0.2825, 0.0867], ["O", 0.3727, 0.543, 0.9669]]}, "structure_after_r2scan": {"lattice_angstrom": [[11.747, -0.124, -0.071], [-0.124, 11.863, 0.121], [-0.071, 0.121, 11.365]], "sites_fractional": [["Al", 0.8427, 0.82, 0.0895], ["O", 0.7264, 0.7298, 0.0616], ["O", 0.8868, 0.7966, 0.2352], ["Al", 0.977, 0.4979, 0.9814], ["O", 0.1201, 0.2011, 0.0672], ["O", 0.1047, 0.8914, 0.6245], ["O", 0.5109, 0.9418, 0.4737], ["Nb", 0.6877, 0.6829, 0.6406], ["O", 0.6865, 0.1937, 0.7397], ["O", 0.5965, 0.5779, 0.9568], ["O", 0.32, 0.8085, 0.5564], ["O", 0.1136, 0.1573, 0.485], ["O", 0.6436, 0.5682, 0.5299], ["O", 0.396, 0.4611, 0.6303], ["Nb", 0.371, 0.4174, 0.4772], ["Al", 0.0576, 0.7554, 0.9209], ["O", 0.8301, 0.3541, 0.1845], ["O", 0.089, 0.6091, 0.9518], ["Al", 0.9744, 0.1097, 0.4599], ["Al", 0.1098, 0.1113, 0.943], ["O", 0.2341, 0.0873, 0.6654], ["Al", 0.1078, 0.5612, 0.786], ["Al", 0.0148, 0.3102, 0.7811], ["O", 0.4347, 0.5464, 0.4082], ["Nb", 0.6717, 0.0015, 0.2188], ["O", 0.4867, 0.9698, 0.9115], ["O", 0.8827, 0.2382, 0.7665], ["O", 0.8815, 0.9012, 0.6954], ["O", 0.6202, 0.8318, 0.2377], ["Nb", 0.0011, 0.8485, 0.3316], ["Nb", 0.1548, 0.2961, 0.1871], ["O", 0.0946, 0.1898, 0.8116], ["O", 0.6327, 0.5799, 0.2597], ["O", 0.9377, 0.7965, 0.9845], ["Al", 0.4729, 0.8583, 0.1817], ["Al", 0.5886, 0.4288, 0.9554], ["O", 0.274, 0.4058, 0.1476], ["Nb", 0.6011, 0.4923, 0.3924], ["O", 0.0537, 0.531, 0.6386], ["O", 0.3737, 0.8197, 0.2996], ["O", 0.2021, 0.4563, 0.8711], ["Nb", 0.3693, 0.7358, 0.7071], ["Al", 0.8982, 0.5158, 0.6049], ["O", 0.4128, 0.7526, 0.8738], ["O", 0.739, 0.4082, 0.3913], ["Al", 0.6521, 0.9462, 0.4968], ["Al", 0.2533, 0.1464, 0.4329], ["Nb", 0.5787, 0.0905, 0.8512], ["Nb", 0.3207, 0.9165, 0.923], ["O", 0.4924, 0.7197, 0.1087], ["Al", 0.0886, 0.4249, 0.5355], ["O", 0.3415, 0.2377, 0.5226], ["O", 0.5966, 0.3723, 0.0969], ["Nb", 0.3472, 0.4394, 0.7932], ["Al", 0.7401, 0.6356, 0.9438], ["Al", 0.4685, 0.6547, 0.975], ["O", 0.8471, 0.5521, 0.9918], ["Al", 0.3816, 0.8887, 0.4356], ["O", 0.979, 0.9969, 0.3657], ["O", 0.715, 0.3657, 0.9112], ["O", 0.486, 0.3963, 0.8506], ["O", 0.7523, 0.0216, 0.8562], ["O", 0.5121, 0.3563, 0.4147], ["O", 0.3004, 0.2977, 0.7561], ["O", 0.5183, 0.0031, 0.1839], ["O", 0.0749, 0.3121, 0.6371], ["O", 0.5934, 0.1752, 0.9759], ["O", 0.5114, 0.69, 0.6706], ["O", 0.3413, 0.872, 0.091], ["O", 0.721, 0.0416, 0.5932], ["O", 0.9596, 0.0965, 0.6173], ["O", 0.3217, 0.895, 0.7451], ["Nb", 0.9765, 0.7994, 0.642], ["O", 0.0753, 0.4366, 0.0819], ["O", 0.2459, 0.0484, 0.9337], ["Nb", 0.2229, 0.5237, 0.0461], ["O", 0.9884, 0.768, 0.4704], ["O", 0.6931, 0.1595, 0.1993], ["O", 0.7214, 0.6912, 0.8], ["O", 0.2393, 0.6496, 0.1388], ["O", 0.8299, 0.1909, 0.007], ["O", 0.2117, 0.4305, 0.453], ["O", 0.7964, 0.4361, 0.6776], ["O", 0.7876, 0.9616, 0.0945], ["O", 0.2407, 0.2061, 0.2898], ["O", 0.1367, 0.8303, 0.2548], ["O", 0.7261, 0.9861, 0.3691], ["O", 0.8715, 0.205, 0.4109], ["Al", 0.2625, 0.7861, 0.1945], ["Al", 0.1027, 0.1611, 0.6502], ["O", 0.9495, 0.4471, 0.47], ["O", 0.1872, 0.8255, 0.9287], ["O", 0.0382, 0.7088, 0.771], ["O", 0.0365, 0.3287, 0.2911], ["Al", 0.3494, 0.1866, 0.6721], ["O", 0.4683, 0.135, 0.7415], ["Al", 0.8507, 0.0502, 0.9801], ["Al", 0.2459, 0.9439, 0.6126], ["Nb", 0.8786, 0.346, 0.3451], ["Al", 0.7608, 0.3249, 0.7721], ["O", 0.2657, 0.6121, 0.7352], ["O", 0.6907, 0.8161, 0.5627], ["O", 0.8542, 0.6575, 0.611], ["O", 0.2832, 0.9999, 0.4612], ["Al", 0.6285, 0.7005, 0.1739], ["O", 0.9892, 0.0275, 0.9496], ["O", 0.9942, 0.4417, 0.8404], ["Nb", 0.8156, 0.0857, 0.7093], ["Nb", 0.7222, 0.2758, 0.0855], ["O", 0.3681, 0.543, 0.9646]]}, "run_times": ["r²SCAN and HSE06 on the channel's crystal in our DFT code (8 atoms): 8 s on 16 vCPUs (Intel Xeon).", "melt and quench of the insulator on the channel with PET-MAD, 10 runs (284 atoms): 1,084 to 2,249 s each on 16 vCPUs (AMD EPYC).", "r²SCAN relaxation of the stack in our DFT code, 10 runs (380 atoms): 243 to 581 s each on 16 vCPUs (Intel Xeon).", "melt, quench and vibrations of the glass with PET-MAD, on its energy's gradient, 6 runs (110 atoms): 4,054 to 4,277 s each on 4 vCPUs (AMD EPYC).", "r²SCAN relaxation of the glass in our DFT code, 6 runs (110 atoms): 140 to 361 s each on 16 vCPUs (AMD EPYC, Intel Xeon).", "levels of the glass in our DFT code, once with HSE06 and twice with dielectric-dependent PBE0, 6 runs (110 atoms): 184 to 586 s each on 16 vCPUs (AMD EPYC, Intel Xeon)."]}